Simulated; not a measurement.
{"formula": "C5H4NO3PSn", "space_group": "P2_1/c", "property": "electric field gradients and quadrupole couplings", "method": {"name": "r²SCAN+rVV10", "program": "dft", "known_error": "In our tests on 74 crystals, 83 quadrupole couplings of various elements lay typically 10% from the measured ones, and within 25% four times in five, though small ones can be far off."}, "notes": ["The gradients are for atoms at rest. Vzz is the tensor's principal value of largest size. A coupling is the size of eQVzz/h, for the isotope's tabulated quadrupole moment Q (Stone, IAEA, INDC(NDS)-0833, 2021). A site's number counts its element's sites in the structure's order.", "Spin–orbit coupling is left out, which can move the gradients at and beside Sn. In our tests it moved some heavy elements' by next to nothing, and Bi's in Bi₂Se₃ by over half.", "Our tests had no ²H, and no ¹⁴N in a molecule. Where water or a CH₃, NH₃ or NH₄ group turns, a measured coupling is an average, and can be far smaller.", "The remaining notes are on the crystal's structure and ground state.", "The gap in r²SCAN+rVV10 is typically 20 to 30% too narrow, by our tests."], "caution": "Some of these results are doubtful; see the notes after them.", "values": {"sites": {"N": {"Vzz_1e21_V_per_m2": -8.04, "asymmetry": 0.29, "Vzz_axis": "at 59° to its shortest bond (to C)", "isotope": "14N", "quadrupole_coupling_size_MHz": 3.98, "highest_NQR_line_MHz": 3.27}, "H1": {"Vzz_1e21_V_per_m2": 2.82, "asymmetry": 0.07, "isotope": "2H", "quadrupole_coupling_size_MHz": 0.195, "highest_NQR_line_MHz": 0.15}, "H2": {"Vzz_1e21_V_per_m2": 2.76, "asymmetry": 0.05, "isotope": "2H", "quadrupole_coupling_size_MHz": 0.191, "highest_NQR_line_MHz": 0.146}, "H3": {"Vzz_1e21_V_per_m2": 2.83, "asymmetry": 0.04, "isotope": "2H", "quadrupole_coupling_size_MHz": 0.195, "highest_NQR_line_MHz": 0.149}, "H4": {"Vzz_1e21_V_per_m2": 2.86, "asymmetry": 0.06, "isotope": "2H", "quadrupole_coupling_size_MHz": 0.198, "highest_NQR_line_MHz": 0.151}, "Sn": {"Vzz_1e21_V_per_m2": -23.8, "asymmetry": 0.08}, "C1": {"Vzz_1e21_V_per_m2": 3.16, "asymmetry": 0.65}, "C2": {"Vzz_1e21_V_per_m2": 3.33, "asymmetry": 0.7}, "C3": {"Vzz_1e21_V_per_m2": 2.92, "asymmetry": 0.05}, "C4": {"Vzz_1e21_V_per_m2": 3.06, "asymmetry": 0.06}, "C5": {"Vzz_1e21_V_per_m2": 3.75, "asymmetry": 0.06}, "P": {"Vzz_1e21_V_per_m2": -0.85, "asymmetry": 0.82}, "O1": {"Vzz_1e21_V_per_m2": 9.88, "asymmetry": 0.11, "isotope": "17O", "quadrupole_coupling_size_MHz": 6.12, "highest_NQR_line_MHz": 1.83}, "O2": {"Vzz_1e21_V_per_m2": 9.68, "asymmetry": 0.3, "isotope": "17O", "quadrupole_coupling_size_MHz": 6.0, "highest_NQR_line_MHz": 1.77}, "O3": {"Vzz_1e21_V_per_m2": 8.01, "asymmetry": 0.3, "isotope": "17O", "quadrupole_coupling_size_MHz": 4.96, "highest_NQR_line_MHz": 1.46}}}, "structure": {"cell": {"a": 4.932, "b": 10.772, "c": 13.93, "beta": 93.43}, "sites": [["N", "4e", 0.0938, 0.1105, 0.2534], ["H", "4e", 0.0234, 0.7155, 0.7936], ["H", "4e", 0.2453, 0.5593, 0.7961], ["H", "4e", 0.3797, 0.6149, 0.4405], ["H", "4e", 0.4194, 0.069, 0.8319], ["Sn", "4e", 0.2261, 0.6524, 0.1129], ["C", "4e", 0.1144, 0.208, 0.1954], ["C", "4e", 0.2608, 0.0144, 0.2437], ["C", "4e", 0.3014, 0.2154, 0.1248], ["C", "4e", 0.4491, 0.011, 0.1733], ["C", "4e", 0.4699, 0.113, 0.1133], ["P", "4e", 0.3257, 0.1462, 0.5525], ["O", "4e", 0.1621, 0.1695, 0.4573], ["O", "4e", 0.2096, 0.0432, 0.6133], ["O", "4e", 0.3741, 0.6309, 0.9649]], "relaxed_in": "r²SCAN+rVV10", "starting_structure": "a measured one from the Crystallography Open Database"}, "ground_state": {"method": "r²SCAN+rVV10", "program": "dft", "energy_above_hull_meV_per_atom": 174, "magnetic_order": "none"}, "notes_on_the_results": {"notes": ["By Löwdin's projections, N's p orbital along the axis of Vzz holds 1.54 electrons, and the two across it 1.17 each on average. These counts move charge from anions to cations, so they compare only between sites with like neighbours, and to about 0.03 electron. In our tests such counts followed large changes of a gradient, but not always those of about 10%.", "Where the asymmetry is near 1, Vzz's sign and axis say little."]}, "run_times": {"this_property": ["r²SCAN+rVV10 single point with electric field gradients (60 atoms, 48 k-points): 28 s on 16 vCPUs (AMD EPYC).", "r²SCAN+rVV10 single point (60 atoms, 48 k-points): 47 s on 16 vCPUs (AMD EPYC).", "Together these used 20 vCPU-minutes."]}}